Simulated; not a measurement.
{"formula": "CsRuV2O8", "space_group": "C2/m", "property": "Mössbauer parameters", "of": {"nucleus": "99Ru"}, "method": {"name": "r²SCAN", "program": "dft", "known_error": "In our tests its isomer shifts missed 11 measured ones by 0.06 mm/s on average, of a range of 1.9."}, "notes": ["The parameters are for atoms at rest. Velocities are for the γ ray of 89.4 keV. The coupling is eQVzz, for the excited level's tabulated quadrupole moment Q of +231 mb (Stone, IAEA, INDC(NDS)-0833, 2021).", "The hyperfine field rests on the calculated magnetic order, leaves out its orbital and dipolar parts, which can be as large, and isn't given as a value. In our tests on two oxides, with parallel spins, it was 0.9 and 2.9 times the measured one.", "The isomer shift is against Ru metal, from the density at the nucleus by a straight line that is fitted to the measured shifts of 11 sites. Four of those are complex ions, which we calculated in salts of our own choice. We haven't compared this nucleus's calculated couplings with measured ones.", "The gradients are those of the magnetic state, whose order, uneven filling of the orbitals or slight distortion can give a site a gradient or an asymmetry that the structure's symmetry forbids.", "The gradient at Ru depends on how its open d shell is filled, which spin–orbit coupling, left out here, can change. In our tests on four salts of Fe with nearly degenerate d orbitals, the splittings were mostly 1.6 to 3 times too large.", "The remaining notes are on the crystal's structure and ground state.", "r²SCAN can choose the wrong magnetic order, or give one to a crystal that really has none."], "caution": "The crystal's structure or ground state is in some doubt; see the notes after the results.", "structure": {"cell": {"a": 8.908, "b": 5.578, "c": 8.486, "beta": 94.77}, "sites": [["Cs", "2a", 0, 0, 0], ["Ru", "2c", 0, 0, 0.5], ["V", "4i", 0.3704, 0, 0.6839], ["O", "4i", 0.214, 0, 0.5499], ["O", "4i", 0.3251, 0, 0.8645], ["O", "8j", 0.0213, 0.2416, 0.3415]], "relaxed_in": "r²SCAN", "starting_structure": "a calculated one from the Open Quantum Materials Database"}, "values": {"sites": {"Ru": {"isomer_shift_mm_per_s": 0.1, "quadrupole_coupling_mm_per_s": 0.09, "Vzz_1e21_V_per_m2": 1.19, "asymmetry": 0.36, "Vzz_axis": "at 13° to its shortest bond (to O)", "contact_hyperfine_field_T": null}}}, "ground_state": {"method": "r²SCAN", "program": "dft", "energy_above_hull_meV_per_atom": 9, "magnetic_order": "antiferromagnetic"}, "notes_on_the_results": {"notes": ["At Ru the calculation gives a contact hyperfine field of size 47.9 T.", "By Löwdin's projections, Ru's d orbitals hold 5.86 electrons, and dxy + dx²−y² − (dxz + dyz)/2 − dz² is +0.04, with z along the axis of Vzz. These counts move charge from anions to cations, so they compare only between sites with like neighbours, and to about 0.03 electron. A positive imbalance makes Vzz more positive, but uneven p orbitals, which aren't counted, often outweigh it.", "The remaining notes are on the crystal's structure and ground state.", "In its magnetic order, a distortion shifts atoms by up to 0.02 Å, which is averaged out in the structure that is given.", "Without a U, the gap in r²SCAN of a compound with moments on an open d shell can be several times too narrow.", "The ground state leaves out spin–orbit coupling, which is strong on Ru, and can change or remove the moments, and with them the order and any gap."]}, "run_times": {"this_property": ["r²SCAN single point with electric field gradients (24 atoms, 112 k-points, spin-polarised): 44 s on 16 vCPUs (Intel Xeon).", "r²SCAN single point (24 atoms, 112 k-points, spin-polarised): 56 s on 16 vCPUs (Intel Xeon).", "Together these used 27 vCPU-minutes."]}}